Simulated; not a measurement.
{"formula": "NaCaBe2(BO3)2F", "space_group": "Cc", "property": "effective masses", "method": {"name": "r²SCAN without spin–orbit coupling or phonons, as the bare bands' conductivity masses, averaged over each edge's carriers at 300 K", "program": "The DFT code and BoltzTraP2 26.3.1", "known_error": "We have no test on bands as narrow as its holes', whose masses depend strongly on the functional, and whose real carriers often hop as small polarons, while in our tests the electrons' masses of 12 semiconductors were 8% off HSE06's."}, "notes": ["A carrier's mass is the harmonic mean over directions.", "The distance to the next band is the least at one k-point, among the states within 0.1 eV of the edge.", "Values are capped at 50 mₑ. A heavier mass is only rough, and the interpolation's noise can make it far too light.", "Coordinates of k are in the reciprocal axes of the conventional cell.", "The remaining notes are on the crystal's structure and ground state.", "The gap in r²SCAN is typically 20 to 30% too narrow, by our tests."], "values": {"electron_mass_mₑ": 0.58, "electron_masses_by_direction_mₑ": {"at 4° from the normal to the ab plane": 0.45, "at 4° from a": 0.67, "along b": 0.7}, "electron_density_of_states_mass_mₑ": 0.59, "effective_density_of_conduction_states_at_300_K_per_cm3": 1.1e+19, "conduction_bottom_at": "Γ", "distance_to_the_next_conduction_band_eV": 0.77, "hole_mass_mₑ": 3.9, "hole_masses_by_direction_mₑ": {"along a": 2.6, "along b": 2.6, "along c": "over 50"}, "hole_density_of_states_mass_mₑ": 6.2, "effective_density_of_valence_states_at_300_K_per_cm3": 3.8e+20, "valence_top_at": "zone-boundary point k = (0.5, 0.5, 0)", "distance_to_the_next_valence_band_eV": 0.03}, "structure": {"cell": {"a": 4.625, "b": 8.007, "c": 14.153, "beta": 89.69}, "sites": [["Na", "4a", 0, 0.005, 0], ["Ca", "4a", 0.0119, 0.01, 0.2511], ["Be", "4a", 0.0072, 0.3189, 0.1135], ["Be", "4a", 0.0354, 0.3399, 0.8892], ["B", "4a", 0.0266, 0.3188, 0.3625], ["B", "4a", 0.4896, 0.1529, 0.1399], ["O", "4a", 0.1464, 0.4749, 0.3672], ["O", "4a", 0.1956, 0.1797, 0.3771], ["O", "4a", 0.2407, 0.2035, 0.8386], ["O", "4a", 0.2811, 0.3303, 0.6271], ["O", "4a", 0.3101, 0.2829, 0.1664], ["O", "4a", 0.3665, -0.0032, 0.1314], ["F", "4a", 0.1085, 0.3078, 0.0018]], "relaxed_in": "r²SCAN", "starting_structure": "a measured one from the Crystallography Open Database"}, "ground_state": {"method": "r²SCAN", "program": "dft", "energy_above_hull_meV_per_atom": 13, "magnetic_order": "none"}, "notes_on_the_results": {"notes": ["Holes, whose edge lies at the zone-boundary point k = (0.5, 0.5, 0): 2.56 mₑ along a, 2.58 along b and 880 along c, with a harmonic mean of 3.85. Their density-of-states mass, with all bands and valleys, is 6.15 mₑ. At the edge's own wavevector, the next band lies 0.10 eV lower. Among the states within 0.1 eV of the edge, that vertical distance falls to about 0.03 eV."]}, "run_times": {"this_property": ["r²SCAN single point with band energies, 5 runs (26 atoms, 42 k-points): from 19 s (bands at 70 k-points) to 54 s (bands at 205 k-points) on 16 vCPUs, summing to 3.4 min.", "BoltzTraP2, band interpolation and Boltzmann transport (26 atoms, 6 bands, 529 irreducible k-points): 7 s on 4 vCPUs (Intel Xeon).", "Together these used 55 vCPU-minutes."]}}